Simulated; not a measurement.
{"formula": "Ag3BiO3", "space_group": "I4_1", "property": "band gap under pressure", "method": {"name": "r²SCAN, from cells of slightly less and more volume with the shape and atoms relaxed, at 0 K", "program": "dft", "known_error": "In our tests of r²SCAN on nine mostly stiff crystals without moments, the gap's dE/d ln V was on average 1.0 eV from the measured one and its dE/dP 7 meV per GPa, though a soft crystal's error per GPa can be many times that."}, "notes": ["The slopes leave out spin–orbit coupling, which can change them.", "The remaining notes are on the crystal's structure and ground state.", "r²SCAN puts Cu's and Ag's filled d levels too high, so such a compound's gap is typically 0.8 to 1.5 eV too narrow, and can close."], "caution": "Some of these results are doubtful; see the notes after them.", "structure": {"cell": {"a": 14.276, "c": 8.783}, "sites": [["Ag", "8b", 0.0001, 0.2295, 0], ["Ag", "8b", 0.0263, 0.5886, 0.1168], ["Ag", "8b", 0.054, 0.4095, 0.7849], ["Ag", "8b", 0.0595, 0.9169, 0.2253], ["Ag", "8b", 0.1449, 0.1965, 0.7666], ["Ag", "8b", 0.1492, 0.7158, 0.2464], ["Bi", "8b", 0.0986, 0.7783, 0.6299], ["Bi", "8b", 0.0994, 0.2716, 0.3777], ["O", "8b", 0.0376, 0.9075, 0.6637], ["O", "8b", 0.0354, 0.3994, 0.3377], ["O", "8b", 0.0443, 0.2822, 0.6525], ["O", "8b", 0.0429, 0.7945, 0.3617], ["O", "8b", 0.1254, 0.245, 0.1317], ["O", "8b", 0.1277, 0.7558, 0.8762]], "relaxed_in": "r²SCAN", "starting_structure": "a measured one from the Crystallography Open Database"}, "values": {"gap_slope_with_pressure_meV_per_GPa": 0.1, "gap_slope_with_log_volume_eV": -0.01, "least_direct_gap_slope_with_log_volume_eV": -0.25, "hydrostatic_bulk_modulus_GPa": 63.1}, "ground_state": {"method": "r²SCAN", "program": "dft", "energy_above_hull_meV_per_atom": 3, "band_gap_eV": 1.87, "band_gap_with_spin_orbit_eV": 1.79, "magnetic_order": "none"}, "notes_on_the_results": {"notes": ["With 2% less and more volume (steps of 0.02 in ln V), and the shape and atoms relaxed, the pressure changes by +1.39 and −1.14 GPa, which is a bulk modulus of 63.1 GPa. Each 1% of volume changes a by 0.37% and c by 0.26%.", "The r²SCAN gap changes by +1 meV when squeezed and by +1 meV when stretched, so dE/d ln V is −0.01 eV and dE/dP is 0.1 meV per GPa. The two sides differ, so that slope is rough.", "The least direct gap changes by +6 meV when squeezed and by −4 meV when stretched, so its dE/d ln V is −0.25 eV and its dE/dP is 4.0 meV per GPa.", "A slope of under 1 eV in the volume is within the method's error, so even its sign is unsure."]}, "run_times": {"this_property": ["r²SCAN relaxation in a fixed cell, 5 runs (56 atoms, 45 k-points): from 52 s (1 step) to 2.1 min (6 steps) on 16 vCPUs, summing to 8.6 min.", "r²SCAN single point with band energies, 3 runs (56 atoms, 3×3×3 k-mesh, bands at 16 k-points): 42 to 51 s each on 16 vCPUs, summing to 2.4 min.", "Together these used 2.9 vCPU-hours."]}}